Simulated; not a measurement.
{"formula": "Cr2W3O12", "space_group": "R-3", "property": "relaxed structure and formation energy", "method": {"name": "r²SCAN+U (U = 1 eV on Cr and 3 eV on W)", "program": "dft", "known_error": "On oxides and halides with a U in our tests, it missed measured formation enthalpies by 0.03 eV per atom and volumes by 1% on average. Its competing phases and elements may have used any of our builds. Put on one zero, their energies agreed within 0.13 meV per atom in nine of ten, but about one magnetic run in fifty ended in another state."}, "notes": ["The values with spin–orbit coupling rest on a further run, with no atom moved and the spins started along c. All the others leave it out.", "The hull is built from a list of measured and predicted phases of these elements, in the same method. Most of those were relaxed by a learned potential and then loosely by DFT, which in a few left the potential's cell as it was.", "The energies of the metals with a U, and of O₂, F₂ and Cl₂, each have a shift that is fitted to measured formation enthalpies.", "A label such as Cr1 counts that element's sites, in the structure's order.", "The formation energy is relative to Cr's fitted energy, W's fitted energy and O₂'s fitted energy.", "The formation energy isn't corrected for spin–orbit coupling.", "In our tests on oxides, the gap in r²SCAN with a U missed measured ones by 0.5 eV on average, and was about as often too wide as too narrow.", "r²SCAN+U can choose the wrong magnetic order, or give one to a crystal that really has none."], "structure": {"cell": {"a": 9.197, "c": 23.714}, "sites": [["Cr", "6c", 0, 0, 0.1409], ["Cr", "6c", 0, 0, 0.3568], ["W", "18f", 0.0008, 0.2812, 0.7495], ["O", "18f", 0.0245, 0.8395, 0.1892], ["O", "18f", -0.0124, 0.1657, 0.0932], ["O", "18f", 0.0565, 0.195, 0.6919], ["O", "18f", 0.0551, 0.1977, 0.4029]], "relaxed_in": "r²SCAN+U (U = 1 eV on Cr and 3 eV on W)", "before_relaxation": {"source": "a calculated one from the Materials Project", "space_group": "R-3", "cell": {"a": 9.14, "c": 24.37}, "sites": [["Cr", "6c", 0, 0, 0.1405], ["Cr", "6c", 0, 0, 0.3532], ["W", "18f", 0.0009, 0.2834, 0.7488], ["O", "18f", 0.0084, 0.8262, 0.1885], ["O", "18f", 0.0238, 0.1852, 0.0918], ["O", "18f", 0.082, 0.2055, 0.6949], ["O", "18f", 0.0823, 0.2089, 0.399]]}}, "values": {"formation_energy_eV_per_atom": -2.216, "energy_above_hull_meV_per_atom": 45, "band_gap_eV": 3.37, "gap_is_direct": false, "least_direct_gap_eV": 3.38, "density_g_per_cm3": 4.86, "volume_Å3_per_atom": 17.03, "magnetic_order": "antiferromagnetic", "kind_of_order_is_decided_in_this_method": true, "net_moment_μB_per_formula_unit": 0.0, "band_gap_with_spin_orbit_eV": 3.3, "dimensions_of_bonding": 3, "is_polar": false, "nearest_neighbours_Å": {"W–O": 1.77, "Cr–O": 1.95}, "neighbours": {"Cr1 and Cr2": "6 O at 1.95 to 1.97 Å [CrO₆ octahedron]", "W": "4 O (2 at 1.77 and 2 at 1.78 Å) [WO₄ tetrahedron]", "O1, O2, O3 and O4": "1 W at 1.77 to 1.78 Å and 1 Cr at 1.95 to 1.97 Å (W–O–Cr 148 to 157°)"}, "shortest_distances_of_other_pairs_Å": {"Cr–W": 3.6}, "lowest_mixture_of_other_formulas": [{"formula": "Cr2WO6", "space_group": "P4_2/mnm", "share_of_atoms": 0.529, "formation_energy_eV_per_atom": -2.315, "structure_is_from": "the Materials Project"}, {"formula": "WO3", "space_group": "Pbcn", "share_of_atoms": 0.471, "formation_energy_eV_per_atom": -2.2, "structure_is_from": "the Materials Project"}], "energy_above_that_mixture_meV_per_atom": 45}, "notes_on_the_results": {"notes": ["DFT reaches this structure both by itself and after a learned potential has taken the relaxation's first steps. No distortion of lower symmetry was looked for, except any that an order of spins or orbitals brings, so the crystal may be unstable against one.", "Through its 6 O, each Cr shares corners with 6 W. Through its 4 O, W shares corners with 4 Cr.", "No other structure of this formula was found to lie lower.", "Occupations of the d shells' natural orbitals, out of 1 for each spin, with U = 1 eV on Cr and 3 eV on W: Cr1, majority 0.96 × 3, 0.28 × 2 and minority 0.23 × 2, 0.09 × 3; Cr2, majority 0.96 × 3, 0.28 × 2 and minority 0.23 × 2, 0.09 × 3; W, 0.39, 0.38, 0.37, 0.36, 0.35 in both spins.", "The band gap is indirect, from the zone-boundary point k = (0.5, 0, 0.5) to a point near k = (0.03, 0.47, 0.53). At their nearest, the two edges' k-points lie 0.27 Å⁻¹ apart. The least direct gap lies at a point near k = (0.05, 0.5, 0.05). Here k is in the reciprocal axes of the conventional cell."]}, "run_times": {"relaxation_and_ground_state": ["The learned potential PET-OMat, first guess at the structure, which DFT may not use (34 atoms): 16 s on 4 vCPUs (AMD EPYC).", "r²SCAN+U single point, 24 runs (spin-polarised): from 5 s (34 atoms, 16 k-points, light settings) to 36 s (68 atoms, 16 k-points, light settings) on 16 vCPUs (AMD EPYC), summing to 7.2 min.", "r²SCAN+U relaxation, 2 runs (34 atoms, 16 k-points, spin-polarised): 11 s (5 steps) and 30 s (8 steps) on 16 vCPUs (AMD EPYC).", "r²SCAN+U single point (34 atoms, 16 k-points, light settings): 21 s on 4 vCPUs (AMD EPYC).", "r²SCAN+U single point with band energies, 4 runs (34 atoms, spin-polarised): from 25 s (16 k-points, bands at 13 k-points) to 1.7 min (4×4×4 k-mesh, bands at 77 k-points) on 16 vCPUs (AMD EPYC), summing to 4.9 min.", "r²SCAN+U+SOC single point with band energies (34 atoms, 16 k-points, bands at 13 k-points): 50 s on 16 vCPUs (AMD EPYC).", "Together these used 3.6 vCPU-hours."]}}